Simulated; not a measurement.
{"formula": "RbGdHgS3", "space_group": "Cmcm", "property": "orbital make-up of the electronic states", "method": {"name": "r²SCAN+rVV10, with Löwdin's projections of the states", "program": "our DFT code", "known_error": "In our tests on 61 crystals, our DFT code and VASP agreed within 0.05 eV on a centre and 1 point on a share nine times in ten, but another choice of orbitals often changes a share by 10 to 60% of itself, and typically moves a centre by 0.1 eV, or by 0.3 for an early metal's d and 0.7 for a metal's p."}, "notes": ["Our DFT code projects the states on free atoms' orbitals, made orthogonal by Löwdin's method, and our own script averages over energy, so counts and shares are approximate.", "A shell's centre is the mean energy of the middle 80% of its filled states, over all its element's atoms, and its marks are the means around their 10% and 90% points. Its count includes its share of the bonds, so a formally empty shell has one too.", "r²SCAN puts Gd's filled 4f states about 3 eV too high, and its empty ones too low.", "Energies are from the valence-band top, and states are counted down to −12 eV, or −17 for Rb 4p, Gd 5d, Hg 5d and S 3p. A shell may have gaps between its marks, so its centre is a mean and needn't be a level. Weight in a distant band can pull a mark far out, and the centre too.", "The shares of the highest filled and the lowest empty state are means over any states that are degenerate with them. Those within 0.3 eV can differ, since a flatter band nearby can outweigh that state.", "The d shell of Gd is wide enough to take in part of the neighbours' states, so its weight in the filled states can be too high.", "These states are calculated without spin–orbit coupling, which would split Gd 4f, Hg 5d and Rb 4p.", "The remaining notes are on the crystal's structure and ground state.", "The gap in r²SCAN+rVV10 is typically 20 to 30% too narrow, by our tests.", "r²SCAN+rVV10 can choose the wrong magnetic order, or give one to a crystal that really has none."], "caution": "Some of these results are doubtful; see the notes after them.", "values": {"filled_shells": {"Rb 4p": {"electrons_per_atom": 6.0, "centre_eV": -10.2, "lower_mark_eV": -10.3, "upper_mark_eV": -10.1}, "Gd 5d": {"electrons_per_atom": 1.9, "centre_eV": null, "lower_mark_eV": null, "upper_mark_eV": -1.1}, "Gd 4f": {"electrons_per_atom": 7.1, "centre_eV": -4.06, "lower_mark_eV": -4.1, "upper_mark_eV": -4.0}, "Hg 5d": {"electrons_per_atom": 9.9, "centre_eV": -6.51, "lower_mark_eV": -6.8, "upper_mark_eV": -5.2}, "S 3p": {"electrons_per_atom": 4.9, "centre_eV": -1.62, "lower_mark_eV": -4.1, "upper_mark_eV": -0.4}}, "shares_within_0.3_eV_of_the_valence_band_top_percent": {"S 3p": 90, "Hg 5d": 4, "Gd 4f": 3, "Gd 5d": 1, "the rest": 2}, "shares_within_0.3_eV_of_the_conduction_band_bottom_percent": {"S 3p": 29, "Gd 5d": 3, "Gd 4f": 1, "Hg 5d": 1, "the rest": 66}, "shares_of_the_highest_filled_state_percent": {"S 3p": 90, "Hg 5d": 4, "Gd 4f": 3, "the rest": 2}, "shares_of_the_lowest_empty_state_percent": {"S 3p": 25, "Gd 5d": 3, "Hg 5d": 1, "the rest": 71}}, "structure": {"cell": {"a": 4.13, "b": 14.609, "c": 10.701}, "sites": [["Rb", "4c", 0, 0.2624, 0.25], ["Gd", "4a", 0, 0, 0], ["Hg", "4c", 0, 0.5536, 0.25], ["S", "4c", 0, 0.9399, 0.25], ["S", "8f", 0, 0.3737, 0.5425]], "relaxed_in": "r²SCAN+rVV10", "starting_structure": "a calculated one, made by putting other elements into a structure from the Materials Project or the Crystallography Open Database and relaxing it with the learned potential PET-OMat"}, "ground_state": {"method": "r²SCAN+rVV10", "program": "our DFT code", "energy_above_hull_meV_per_atom": 24, "magnetic_order": "antiferromagnetic"}, "notes_on_the_results": {"notes": ["Part of Gd 5d lies far down, among the s bands, which pull its lower mark down to −11.7 eV, and can pull its centre too, which comes out at −3.34 eV, so neither is given as a value.", "The highest energy at which Rb 4p holds most of the states is −10.03 eV, and the next band begins 3.20 eV above that.", "The rest of the states lies in shells that aren't named, such as most elements' outer s, or in no orbital, as between the atoms. At the conduction-band bottom it is so large that the named shells are a poor description. Most metals' empty p shells aren't projected on, so their neighbours' counts and shares take in part of that weight."]}, "run_times": {"this_property": ["Our DFT code, r²SCAN+rVV10 single point with density of states (24 atoms, 48 k-points, 336-point k-mesh for the density of states, spin-polarised): 3.6 min on 16 vCPUs (Intel Xeon)."]}}